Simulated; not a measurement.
{"film": "amorphous In–Ga–Zn oxide (In:Ga:Zn = 1:3:6)", "defect": "an oxygen vacancy", "method": "Plane-wave PAW DFT in VASP 6.6.1, with the potentials In_d, Ga_d_GW, Zn, O and H, at 450 eV, in a periodic amorphous cell of about 72 metal atoms, made self-consistent at the one k-point (¼, ¼, ¼). Each run begins with a rough one in PBEsol, which in a charged cell gives a BRMIX warning, as it starts from neutral atoms. Every run is a single point at a structure that r²SCAN relaxed in our DFT code, in a cell that a learned potential had quenched. A defect's structure is a minimum from a search about one site. It needn't be the lowest there, nor its charge the stable one. The cell has one defect for about 100 O, and a uniform background cancels any charge. Its O are matched to the perfect film's by the least movement, which also names any vacant site, and a distance from the defect is from the nearest of that site and its H. The O K edge is the absorption of X-rays by one O's 1s electron, in the dipole approximation, as the mean of three polarisations. The cell is made self-consistent, without spin, with a whole 1s electron or half of one taken from that O and from the cell, in the meta-GGA r²SCAN or LAK. With that density held, the empty levels are found at four special k-points. A line's energy is its level, plus the cost in total energy of the whole hole in the same functional, plus one constant for each method, which puts crystalline ZnO's highest peak at 537.6 eV, the median of seven published spectra, which span 1.1 eV. Lines are Gaussians, 1 eV wide at half height, and there are no vibrations or excitations of a second electron. Everything is for 528 to 548 eV. The edge is where the cross-section first reaches 0.25 Mb, the mean energy is weighted by it, and a peak is a maximum that stands out by 3% of the highest. An initial-state shift is the depth of r²SCAN's 1s level with no hole, less the mean in the perfect cell. For that, the levels of the half of the atoms that lie furthest from the defect are aligned with the perfect cell's. The O is the hydroxyl's, or at a vacancy the one within 4 Å whose level the vacancy changes most, up or down. It's compared with the O at the same site of the perfect film. A film's spectrum would be the mean over all its O. In, Ga and Zn count as bonded to O within 2.65, 2.35 and 2.5 Å, and to H within 2.45, 2.2 and 2.25, and H to O within 1.3. Sites with no such form, which can be most of them, give no value. Two sites that lead to one form count once, and a quantity is over those that have it in all its methods.", "film's_making": "The film is modelled by 8 cubic, periodic and stoichiometric cells of 154 atoms, with no surface and no hydrogen of their own. A learned potential cooled each from a melt, at 10 K/ps from 1,900 to 700 K, at no pressure. r²SCAN relaxed the cells to zero pressure, though a cube keeps a shear stress of about 1 GPa, and aged them: it put a vacancy (neutral, and +2) or a proton at each O, or a hydride beside each metal atom, relaxed, undid that and relaxed again, and kept any form that was over 0.04 eV lower with no O–O or metal–metal bond. A wider search can still find lower ones. A sputtered or ALD film isn't made so, and its structure may differ.", "known_errors": "At three sites in r²SCAN with a whole hole, a 3×3×3 mesh in place of the four k-points changed the cross-section by 1% on average, and moved the edge and peaks by at most 0.1 eV, though a faint peak can come or go. No larger cell was tried, and no second code has repeated a spectrum.", "lab_check": "Six measured peaks of crystalline β-Ga₂O₃, In₂O₃ and Mg(OH)₂ were compared with our nearest ones. On the scale that we had fixed beforehand, from the highest peaks of ZnO and MgO, r²SCAN's with a whole hole were 1.0 eV off on average, or 30% of the peaks' spacing, which misses our bar of 15%. That matched different peaks of MgO, so after seeing the spectra we set the scale here on ZnO alone. On it the miss is 0.5 eV (15%) with a whole hole in either functional, which is no fresh test. Half a hole does as well on the oxides, but gives no separate first peak in the hydroxide. The heights weren't checked, and we found no measured spectrum of a film like these or of a defect.", "summary_of": "O K edges", "density_g/cm³": 5.44, "cells": 8, "the change from the perfect film in the edge of the most changed O within 4 Å at charge +2, in eV": {"values": 37, "how_many_of_those_are_of_a_form_that": {"lies over another that a wider search found at its site": 10, "leaves a lasting rearrangement of the film": 20, "relaxes to another structure in HSE06": 1}, "mean": {"r²SCAN, whole hole": -0.13, "r²SCAN, half a hole": -0.17, "LAK, whole hole": -0.17}, "standard_deviation": {"r²SCAN, whole hole": 0.42, "r²SCAN, half a hole": 0.46, "LAK, whole hole": 0.42}, "least": {"r²SCAN, half a hole": -1.35, "LAK, whole hole": -1.2}, "most": {"r²SCAN, whole hole": 0.44, "r²SCAN, half a hole": 0.54, "LAK, whole hole": 0.37}, "mean_by_the_atom's_neighbours,_or_for_a_hydroxyl's_H_by_its_O's": {"Ga2Zn (4 values)": {"r²SCAN, whole hole": -0.17, "r²SCAN, half a hole": -0.16, "LAK, whole hole": -0.22}, "Ga2Zn2 (3 values)": {"r²SCAN, whole hole": 0.24, "r²SCAN, half a hole": 0.11, "LAK, whole hole": 0.19}, "GaZn2 (3 values)": {"r²SCAN, whole hole": -0.51, "r²SCAN, half a hole": -0.48, "LAK, whole hole": -0.51}, "GaZn3 (6 values)": {"r²SCAN, whole hole": 0.1, "r²SCAN, half a hole": 0.09, "LAK, whole hole": 0.05}, "InGaZn (4 values)": {"r²SCAN, whole hole": -0.42, "r²SCAN, half a hole": -0.42, "LAK, whole hole": -0.46}, "InGaZn2 (7 values)": {"r²SCAN, whole hole": 0.01, "r²SCAN, half a hole": -0.02, "LAK, whole hole": -0.03}, "InZn3 (3 values)": {"r²SCAN, whole hole": -0.04, "r²SCAN, half a hole": -0.13, "LAK, whole hole": -0.08}, "Zn4 (3 values)": {"r²SCAN, whole hole": 0.06, "r²SCAN, half a hole": -0.01, "LAK, whole hole": 0.02}}}, "the change from the perfect film in the edge of the most changed O within 4 Å at charge 0, in eV": {"values": 33, "how_many_of_those_are_of_a_form_that": {"leaves a lasting rearrangement of the film": 4, "lies over another that a wider search found at its site": 1, "is shallow in r²SCAN, and may ionise in a larger cell": 3}, "mean": {"r²SCAN, whole hole": -0.29, "r²SCAN, half a hole": -0.38, "LAK, whole hole": -0.28}, "standard_deviation": {"r²SCAN, whole hole": 0.27, "r²SCAN, half a hole": 0.29, "LAK, whole hole": 0.28}, "least": {"r²SCAN, whole hole": -0.85, "r²SCAN, half a hole": -1.12, "LAK, whole hole": -0.9}, "most": {"r²SCAN, whole hole": 0.29, "r²SCAN, half a hole": 0.15, "LAK, whole hole": 0.39}, "mean_by_the_atom's_neighbours,_or_for_a_hydroxyl's_H_by_its_O's": {"Ga2Zn (3 values)": {"r²SCAN, whole hole": -0.31, "r²SCAN, half a hole": -0.43, "LAK, whole hole": -0.27}, "GaZn2 (3 values)": {"r²SCAN, whole hole": -0.27, "r²SCAN, half a hole": -0.39, "LAK, whole hole": -0.27}, "GaZn3 (9 values)": {"r²SCAN, whole hole": -0.33, "r²SCAN, half a hole": -0.43, "LAK, whole hole": -0.33}, "InGaZn2 (5 values)": {"r²SCAN, whole hole": -0.22, "r²SCAN, half a hole": -0.3, "LAK, whole hole": -0.24}, "InZn3 (3 values)": {"r²SCAN, whole hole": -0.34, "r²SCAN, half a hole": -0.46, "LAK, whole hole": -0.35}}}, "the change from the perfect film in the mean energy of the most changed O within 4 Å at charge +2, in eV": {"values": 37, "how_many_of_those_are_of_a_form_that": {"lies over another that a wider search found at its site": 10, "leaves a lasting rearrangement of the film": 20, "relaxes to another structure in HSE06": 1}, "mean": {"r²SCAN, whole hole": -0.08, "r²SCAN, half a hole": -0.11, "LAK, whole hole": -0.09}, "standard_deviation": {"r²SCAN, whole hole": 0.27, "r²SCAN, half a hole": 0.27, "LAK, whole hole": 0.26}, "least": {"r²SCAN, whole hole": -0.78, "r²SCAN, half a hole": -0.76, "LAK, whole hole": -0.76}, "most": {"r²SCAN, whole hole": 0.42, "r²SCAN, half a hole": 0.38, "LAK, whole hole": 0.39}, "mean_by_the_atom's_neighbours,_or_for_a_hydroxyl's_H_by_its_O's": {"Ga2Zn (4 values)": {"r²SCAN, whole hole": -0.09, "r²SCAN, half a hole": -0.07, "LAK, whole hole": -0.11}, "Ga2Zn2 (3 values)": {"r²SCAN, whole hole": -0.43, "r²SCAN, half a hole": -0.46, "LAK, whole hole": -0.41}, "GaZn2 (3 values)": {"r²SCAN, whole hole": 0.07, "r²SCAN, half a hole": 0.06, "LAK, whole hole": 0.06}, "GaZn3 (6 values)": {"r²SCAN, whole hole": -0.22, "r²SCAN, half a hole": -0.25, "LAK, whole hole": -0.23}, "InGaZn (4 values)": {"r²SCAN, whole hole": -0.05, "r²SCAN, half a hole": -0.09, "LAK, whole hole": -0.06}, "InGaZn2 (7 values)": {"r²SCAN, whole hole": -0.06, "r²SCAN, half a hole": -0.09, "LAK, whole hole": -0.07}, "InZn3 (3 values)": {"r²SCAN, whole hole": 0.08, "r²SCAN, half a hole": 0.05, "LAK, whole hole": 0.08}, "Zn4 (3 values)": {"r²SCAN, whole hole": -0.14, "r²SCAN, half a hole": -0.17, "LAK, whole hole": -0.15}}}, "the change from the perfect film in the mean energy of the most changed O within 4 Å at charge 0, in eV": {"values": 33, "how_many_of_those_are_of_a_form_that": {"leaves a lasting rearrangement of the film": 4, "lies over another that a wider search found at its site": 1, "is shallow in r²SCAN, and may ionise in a larger cell": 3}, "mean": {"r²SCAN, whole hole": -0.05, "r²SCAN, half a hole": -0.13, "LAK, whole hole": -0.05}, "standard_deviation": {"r²SCAN, whole hole": 0.14, "r²SCAN, half a hole": 0.16, "LAK, whole hole": 0.14}, "least": {"r²SCAN, whole hole": -0.38, "r²SCAN, half a hole": -0.53, "LAK, whole hole": -0.39}, "most": {"r²SCAN, whole hole": 0.25, "r²SCAN, half a hole": 0.15, "LAK, whole hole": 0.26}, "mean_by_the_atom's_neighbours,_or_for_a_hydroxyl's_H_by_its_O's": {"Ga2Zn (3 values)": {"r²SCAN, whole hole": -0.01, "r²SCAN, half a hole": -0.05, "LAK, whole hole": -0.01}, "GaZn2 (3 values)": {"r²SCAN, whole hole": -0.08, "r²SCAN, half a hole": -0.11, "LAK, whole hole": -0.08}, "GaZn3 (9 values)": {"r²SCAN, whole hole": -0.01, "r²SCAN, half a hole": -0.1, "LAK, whole hole": -0.01}, "InGaZn2 (5 values)": {"r²SCAN, whole hole": -0.15, "r²SCAN, half a hole": -0.27, "LAK, whole hole": -0.16}, "InZn3 (3 values)": {"r²SCAN, whole hole": -0.08, "r²SCAN, half a hole": -0.16, "LAK, whole hole": -0.08}}}, "the edge of the most changed O within 4 Å at charge +2, in eV": {"values": 37, "how_many_of_those_are_of_a_form_that": {"lies over another that a wider search found at its site": 10, "leaves a lasting rearrangement of the film": 20, "relaxes to another structure in HSE06": 1}, "mean": {"r²SCAN, whole hole": 532.11, "r²SCAN, half a hole": 532.0, "LAK, whole hole": 531.98}, "standard_deviation": {"r²SCAN, whole hole": 0.44, "r²SCAN, half a hole": 0.49, "LAK, whole hole": 0.45}, "least": {"r²SCAN, whole hole": 530.95, "r²SCAN, half a hole": 531.02, "LAK, whole hole": 530.78}, "mean_by_the_atom's_neighbours,_or_for_a_hydroxyl's_H_by_its_O's": {"Ga2Zn (4 values)": {"r²SCAN, whole hole": 532.34, "r²SCAN, half a hole": 532.38, "LAK, whole hole": 532.21}, "Ga2Zn2 (3 values)": {"r²SCAN, whole hole": 532.49, "r²SCAN, half a hole": 532.38, "LAK, whole hole": 532.36}, "GaZn2 (3 values)": {"r²SCAN, whole hole": 531.9, "r²SCAN, half a hole": 531.89, "LAK, whole hole": 531.76}, "GaZn3 (6 values)": {"r²SCAN, whole hole": 532.39, "r²SCAN, half a hole": 532.25, "LAK, whole hole": 532.23}, "InGaZn (4 values)": {"r²SCAN, whole hole": 531.67, "r²SCAN, half a hole": 531.58, "LAK, whole hole": 531.56}, "InGaZn2 (7 values)": {"r²SCAN, whole hole": 532.3, "r²SCAN, half a hole": 532.19, "LAK, whole hole": 532.2}, "InZn3 (3 values)": {"r²SCAN, whole hole": 531.79, "r²SCAN, half a hole": 531.55, "LAK, whole hole": 531.7}, "Zn4 (3 values)": {"r²SCAN, whole hole": 532.13, "r²SCAN, half a hole": 531.95, "LAK, whole hole": 531.9}}}, "the edge of the most changed O within 4 Å at charge 0, in eV": {"values": 33, "how_many_of_those_are_of_a_form_that": {"leaves a lasting rearrangement of the film": 4, "lies over another that a wider search found at its site": 1, "is shallow in r²SCAN, and may ionise in a larger cell": 3}, "mean": {"r²SCAN, whole hole": 531.91, "r²SCAN, half a hole": 531.75, "LAK, whole hole": 531.81}, "standard_deviation": {"r²SCAN, whole hole": 0.53, "r²SCAN, half a hole": 0.6, "LAK, whole hole": 0.53}, "least": {"r²SCAN, whole hole": 530.66, "r²SCAN, half a hole": 530.51, "LAK, whole hole": 530.56}, "most": {"r²SCAN, whole hole": 532.98, "r²SCAN, half a hole": 533.02, "LAK, whole hole": 532.95}, "mean_by_the_atom's_neighbours,_or_for_a_hydroxyl's_H_by_its_O's": {"Ga2Zn (3 values)": {"r²SCAN, whole hole": 532.46, "r²SCAN, half a hole": 532.42, "LAK, whole hole": 532.41}, "GaZn2 (3 values)": {"r²SCAN, whole hole": 532.09, "r²SCAN, half a hole": 532.05, "LAK, whole hole": 532.0}, "GaZn3 (9 values)": {"r²SCAN, whole hole": 532.09, "r²SCAN, half a hole": 531.93, "LAK, whole hole": 531.97}, "InGaZn2 (5 values)": {"r²SCAN, whole hole": 531.98, "r²SCAN, half a hole": 531.78, "LAK, whole hole": 531.91}, "InZn3 (3 values)": {"r²SCAN, whole hole": 531.68, "r²SCAN, half a hole": 531.46, "LAK, whole hole": 531.56}}}, "the mean energy of the most changed O within 4 Å at charge +2, in eV": {"values": 37, "how_many_of_those_are_of_a_form_that": {"lies over another that a wider search found at its site": 10, "leaves a lasting rearrangement of the film": 20, "relaxes to another structure in HSE06": 1}, "mean": {"r²SCAN, whole hole": 538.57, "r²SCAN, half a hole": 538.85, "LAK, whole hole": 538.51}, "standard_deviation": {"r²SCAN, whole hole": 0.23, "r²SCAN, half a hole": 0.26, "LAK, whole hole": 0.22}, "least": {"r²SCAN, whole hole": 538.13, "r²SCAN, half a hole": 538.35, "LAK, whole hole": 538.09}, "most": {"r²SCAN, whole hole": 539.08, "r²SCAN, half a hole": 539.54, "LAK, whole hole": 539.01}, "mean_by_the_atom's_neighbours,_or_for_a_hydroxyl's_H_by_its_O's": {"Ga2Zn (4 values)": {"r²SCAN, whole hole": 538.77, "r²SCAN, half a hole": 539.19, "LAK, whole hole": 538.71}, "Ga2Zn2 (3 values)": {"r²SCAN, whole hole": 538.3, "r²SCAN, half a hole": 538.62, "LAK, whole hole": 538.26}, "GaZn2 (3 values)": {"r²SCAN, whole hole": 538.77, "r²SCAN, half a hole": 539.11, "LAK, whole hole": 538.7}, "GaZn3 (6 values)": {"r²SCAN, whole hole": 538.55, "r²SCAN, half a hole": 538.83, "LAK, whole hole": 538.48}, "InGaZn (4 values)": {"r²SCAN, whole hole": 538.5, "r²SCAN, half a hole": 538.74, "LAK, whole hole": 538.46}, "InGaZn2 (7 values)": {"r²SCAN, whole hole": 538.52, "r²SCAN, half a hole": 538.78, "LAK, whole hole": 538.47}, "InZn3 (3 values)": {"r²SCAN, whole hole": 538.61, "r²SCAN, half a hole": 538.82, "LAK, whole hole": 538.54}, "Zn4 (3 values)": {"r²SCAN, whole hole": 538.56, "r²SCAN, half a hole": 538.8, "LAK, whole hole": 538.46}}}, "the mean energy of the most changed O within 4 Å at charge 0, in eV": {"values": 33, "how_many_of_those_are_of_a_form_that": {"leaves a lasting rearrangement of the film": 4, "lies over another that a wider search found at its site": 1, "is shallow in r²SCAN, and may ionise in a larger cell": 3}, "mean": {"r²SCAN, whole hole": 538.61, "r²SCAN, half a hole": 538.82, "LAK, whole hole": 538.56}, "standard_deviation": {"r²SCAN, whole hole": 0.22, "r²SCAN, half a hole": 0.28, "LAK, whole hole": 0.22}, "least": {"r²SCAN, whole hole": 538.16, "r²SCAN, half a hole": 538.17, "LAK, whole hole": 538.11}, "most": {"r²SCAN, whole hole": 539.28, "r²SCAN, half a hole": 539.53, "LAK, whole hole": 539.24}, "mean_by_the_atom's_neighbours,_or_for_a_hydroxyl's_H_by_its_O's": {"Ga2Zn (3 values)": {"r²SCAN, whole hole": 538.67, "r²SCAN, half a hole": 539.04, "LAK, whole hole": 538.63}, "GaZn2 (3 values)": {"r²SCAN, whole hole": 538.62, "r²SCAN, half a hole": 538.92, "LAK, whole hole": 538.56}, "GaZn3 (9 values)": {"r²SCAN, whole hole": 538.75, "r²SCAN, half a hole": 538.99, "LAK, whole hole": 538.7}, "InGaZn2 (5 values)": {"r²SCAN, whole hole": 538.61, "r²SCAN, half a hole": 538.78, "LAK, whole hole": 538.58}, "InZn3 (3 values)": {"r²SCAN, whole hole": 538.47, "r²SCAN, half a hole": 538.61, "LAK, whole hole": 538.4}}}}